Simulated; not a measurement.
{"formula": "BaBrF", "space_group": "P4/nmm", "property": "electric field gradients and quadrupole couplings", "method": {"name": "r²SCAN+rVV10", "program": "dft", "known_error": "In our tests on 74 crystals, 83 quadrupole couplings of various elements lay typically 10% from the measured ones, and within 25% four times in five, though small ones can be far off."}, "notes": ["The gradients are for atoms at rest. Vzz is the tensor's principal value of largest size. A coupling is the size of eQVzz/h, for the isotope's tabulated quadrupole moment Q (Stone, IAEA, INDC(NDS)-0833, 2021).", "The remaining notes are on the crystal's structure and ground state.", "The gap of a halide in r²SCAN+rVV10 is typically 25 to 35% too narrow, by our tests."], "values": {"sites": {"Ba": {"Vzz_1e21_V_per_m2": 3.27, "asymmetry": 0.0, "isotope": "137Ba", "quadrupole_coupling_size_MHz": 18.6, "highest_NQR_line_MHz": 9.32}, "Br": {"Vzz_1e21_V_per_m2": -1.72, "asymmetry": 0.0, "Vzz_axis": "along c (towards a neighbouring Ba)", "isotope": "79Br", "quadrupole_coupling_size_MHz": 12.8, "highest_NQR_line_MHz": 6.41}, "F": {"Vzz_1e21_V_per_m2": -0.36, "asymmetry": 0.0}}}, "structure": {"origin_choice": 2, "cell": {"a": 4.497, "c": 7.394}, "sites": [["Ba", "2c", 0.25, 0.25, 0.1913], ["Br", "2c", 0.25, 0.25, 0.6506], ["F", "2a", 0.75, 0.25, 0]], "relaxed_in": "r²SCAN+rVV10", "starting_structure": "a measured one from the Crystallography Open Database"}, "ground_state": {"method": "r²SCAN+rVV10", "program": "dft", "energy_above_hull_meV_per_atom": 0, "magnetic_order": "none"}, "notes_on_the_results": {"notes": ["By Löwdin's projections, Br's p orbital along the axis of Vzz holds 1.81 electrons, and the two across it 1.81 each on average. These counts move charge from anions to cations, so they compare only between sites with like neighbours, and to about 0.03 electron. In our tests an imbalance of under 0.2 electron followed the gradient poorly."]}, "run_times": {"this_property": ["r²SCAN+rVV10 single point with electric field gradients (6 atoms, 294 k-points): 4 s on 4 vCPUs (AMD EPYC).", "r²SCAN+rVV10 single point (6 atoms, 294 k-points): 8 s on 4 vCPUs (AMD EPYC).", "Together these used 48 vCPU-seconds."]}}